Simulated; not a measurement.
{"formula": "ScCoIn", "space_group": "Cmcm", "property": "Bader charges", "method": {"name": "r²SCAN, with Bader's analysis of the density", "program": "our DFT code", "known_error": "In our tests on over 100 crystals, our DFT code's and VASP's mean charges of an element differed by 0.01 e in the median, and by about 0.3 e at most, in perchlorates, where our DFT code's match a calculation with all the electrons."}, "notes": ["A Bader charge is not an oxidation state: in a salt it's usually smaller, and in an alloy it also counts how the atoms share the space.", "Our own script averages the atoms' charges, and gives any maximum of the density on a bond between two like atoms of a non-metal or metalloid to those atoms.", "Electrons between the atoms, as in an electride, count as an atom's unless the density has a maximum there.", "The remaining notes are on the crystal's structure and ground state.", "r²SCAN puts the magnetic metals Cr, Fe and Co too low in energy beside many of their compounds, so one that has been made can seem unstable, most of all where that element is among its competing phases.", "r²SCAN can give a metal moments that are too large, or that the real one lacks, and can choose the wrong order."], "structure": {"cell": {"a": 4.412, "b": 10.916, "c": 4.471}, "sites": [["Sc", "4c", 0, 0.1119, 0.25], ["Co", "4c", 0, 0.7582, 0.25], ["In", "4c", 0, 0.3946, 0.25]], "relaxed_in": "r²SCAN", "starting_structure": "a calculated one from the Alexandria database"}, "values": {"mean_charges_e": {"Sc": 1.41, "Co": -0.8, "In": -0.61}, "mean_basin_volumes_Å3": {"Sc": 12.0, "Co": 17.3, "In": 24.6}}, "ground_state": {"method": "r²SCAN", "program": "our DFT code", "energy_above_hull_meV_per_atom": 35, "magnetic_order": "ferromagnetic"}, "run_times": {"this_property": ["Our DFT code, r²SCAN single point with Bader charges (6 atoms, 864 k-points, spin-polarised): 1.9 min on 4 vCPUs (Intel Xeon)."]}}